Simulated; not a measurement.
{"formula": "GdCuS2", "space_group": "P2_1/c", "property": "altermagnetism and spin splitting", "method": {"name": "r²SCAN", "program": "dft", "known_error": "Its classing of a given order agreed with a second analysis for all 137 antiferromagnets in our tests, and r²SCAN overstated the largest splitting by 40% in the one metal that we set against photoemission (Yang et al., arXiv:2405.12575)."}, "notes": ["These values belong to the calculated collinear order, which may well not be the real one, and another order would have others.", "A mean splitting is over a k-mesh with points where symmetry allows no splitting, which in our tests made it typically 5% too low, and can hide most of a small one.", "The remaining notes are on the crystal's structure and ground state.", "The gap in r²SCAN is typically 20 to 30% too narrow, by our tests.", "r²SCAN can choose the wrong magnetic order, or give one to a crystal that really has none."], "caution": "Some of these results are doubtful; see the notes after them.", "values": {"is_altermagnet": true, "largest_spin_moment_within_a_sphere_μB": 6.97, "wave_type": "d", "mean_splitting_in_the_top_1_eV_of_filled_states_eV": 0.009, "mean_splitting_in_the_bottom_1_eV_of_empty_states_eV": 0.011, "largest_splitting_in_those_filled_states_eV": 0.038, "is_clearly_below_other_sorts_of_order": false, "best_other_order_less_best_altermagnet_meV_per_magnetic_atom": null}, "structure": {"cell": {"a": 6.417, "b": 7.047, "c": 6.761, "beta": 97.59}, "sites": [["Gd", "4e", 0.1924, 0.0505, 0.3019], ["Cu", "4e", 0.4188, 0.6579, 0.4464], ["S", "4e", 0.0789, 0.7268, 0.4975], ["S", "4e", 0.412, 0.1153, 0.7209]], "relaxed_in": "r²SCAN", "starting_structure": "a measured one from the Crystallography Open Database"}, "ground_state": {"method": "r²SCAN", "program": "dft", "energy_above_hull_meV_per_atom": 0, "magnetic_order": "antiferromagnetic", "kind_of_order_is_decided_in_this_method": false}, "notes_on_the_results": {"notes": ["In the calculated order, spins are parallel out to 3.94 Å, and opposed in all of the Gd–Gd pairs at 4.31 Å and in all at 4.40 Å. The real crystal's pattern can be another.", "It is an altermagnet, of d-wave type. No translation or inversion takes one spin's atoms to the other's, but a twofold screw rotation does. So the two spins' bands are split, with a sign that changes across two surfaces through Γ. Of the orders that were searched, the best that isn't an altermagnet came out no higher than it. That compares the best order of each sort on the structure and k-points of the search's rougher runs, and so leaves out what each gains by relaxing. An order that alternates from cell to cell is no altermagnet. For each of the 7 distinct ways to double the cell, the one that is most like this order was also run, with no atom moved from this order's own relaxed structure. The lowest of those, which alternates across the (001) planes, lies within 0.5 meV per Gd of it, which is too close to rank.", "The splittings leave out spin–orbit coupling, and are between each band and the same band of the other spin at its k-point. The largest splitting found in the top 1 eV of the filled states is 0.038 eV, between −0.32 and −0.28 eV from the valence top, at a point near k = (0.29, 0.25, −0.05). Bands are paired in order of energy, which understates a splitting where they cross. Here k is in the reciprocal axes of the conventional cell.", "The remaining notes are on the crystal's structure and ground state.", "Learned potentials relaxed some other structures of this formula and put them higher, and DFT didn't calculate them, so one may still be lower.", "The magnetic order is undecided, since the lowest states are too close to rank with confidence.", "The gap depends on the order: in r²SCAN and on the same k-points, another state, with a net moment of 3.5 μB per formula unit, has a gap that is 0.09 eV narrower."]}, "run_times": {"this_property": ["r²SCAN single point, 8 runs (spin-polarised): from 20 s (16 atoms, 64 k-points) to 67 s (32 atoms, 32 k-points) on 16 vCPUs (AMD EPYC), summing to 4.7 min."]}}